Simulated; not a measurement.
{"film": "amorphous In–Ga–Zn oxide (In:Ga:Zn = 2:1:2)", "defect": "an oxygen vacancy", "method": "Plane-wave PAW DFT in VASP 6.6.1, with the potentials In_d, Ga_d_GW, Zn, O and H, at 450 eV, in a periodic amorphous cell of about 72 metal atoms, made self-consistent at the one k-point (¼, ¼, ¼). Each run begins with a rough one in PBEsol, which in a charged cell gives a BRMIX warning, as it starts from neutral atoms. Every run is a single point at a structure that r²SCAN relaxed in our DFT code, in a cell that a learned potential had quenched. A defect's structure is a minimum from a search about one site. It needn't be the lowest there, nor its charge the stable one. The cell has one defect for about 100 O, and a uniform background cancels any charge. Its O are matched to the perfect film's by the least movement, which also names any vacant site, and a distance from the defect is from the nearest of that site and its H. r²SCAN and LAK are meta-GGAs, and HSE06 is a screened hybrid. A shift is a core electron's binding energy, as XPS sees it, less its element's mean in the perfect cell. An initial-state shift has no hole, and is that of the depth of r²SCAN's 1s level, for the metals too. A shift with the hole comes from the cost in total energy of taking an electron from one atom's O 1s, In 3d, Ga 2p or Zn 2p shell and out of the cell, while the valence electrons relax, without spin, and the atoms and the other core electrons are held. That cost less the 1s level's depth is set against its mean over eight O, or two atoms of that metal, drawn at random from the perfect cell, and the difference is added to the initial-state shift. A defect's cell is aligned with the perfect one on the levels of the half of the atoms that lie furthest from the defect. The atoms described are any hydroxyl's O, the nearest metal to any H on metal and, where electrons are trapped, the nearby metal or pair of metals whose spheres gain most s electrons in r²SCAN. Beside an H, those must also match the metals that hold the electrons in our DFT code. If that leaves no O or no metal, the most changed one is added, which is that within 4 Å whose 1s level the defect moves most, up or down. In, Ga and Zn count as bonded to O within 2.65, 2.35 and 2.5 Å, and to H within 2.45, 2.2 and 2.25, and H to O within 1.3.", "film's_making": "The film is modelled by 7 cubic, periodic and stoichiometric cells of 161 atoms, with no surface and no hydrogen of their own. A learned potential cooled each from a melt, at 10 K/ps from 1,900 to 700 K, at no pressure. 1 more of this film's cells was dropped for beginning to crystallise. r²SCAN relaxed the cells to zero pressure, though a cube keeps a shear stress of about 1 GPa, and aged them: it put a vacancy (neutral, and +2) or a proton at each O, or a hydride beside each metal atom, relaxed, undid that and relaxed again, and kept any form that was over 0.04 eV lower with no O–O or metal–metal bond. A wider search can still find lower ones. A sputtered or ALD film isn't made so, and its structure may differ.", "known_errors": "An initial-state shift can have the wrong sign beside a defect: in our first 450 or so defects, r²SCAN's hole added 0.4 to 1.0 eV at a hydroxyl, and took 0.3 to 1.0 eV from a metal with trapped electrons, 0.2 ± 0.1 from a hydride's metal and 0.1 ± 0.2 from an O beside a vacancy. Beside a charged defect that was alone, with no free carriers, the shifts would be roughly 0.2 eV higher for each positive charge and lower for each negative one, which can be 100% of them, and that isn't added. The few drawn atoms leave the zero of the shifts with a hole unsure by about 0.04 eV, or 8% of a shift of 0.5 eV. In five defects' cells, a cutoff of 600 eV or four k-points moved r²SCAN's shifts by at most 0.01 eV, or 2% of their mean size. Between gases, such shifts were within about 5% of those of PySCF with all electrons, though each metal had only two or three gases. No larger cell was tried, and no second code has repeated a film.", "lab_check": "Against hydroxyls' measured O 1s shifts in eight crystalline hydroxides and oxyhydroxides, r²SCAN's were 14% (0.16 eV) off on average, mostly too small, which passes our bar of 25%. LAK's and HSE06's were 12% off. In amorphous InGaZnO₄, ZnGa₂O₄ and ZnAl₂O₄, seven separations of O 1s from a metal's line, less the same in that metal's own oxide, were 92% (0.23 eV) off in r²SCAN, which misses that bar, though the sources themselves scatter by 0.1 to 0.3 eV. The shifts of metal–metal bonds in GaSe and InSe had the right sign and were 33% too small, but are too few for a test. No shift at a vacancy or a hydride was checked.", "series": "XPS shifts: oxygen vacancies in amorphous In–Ga–Zn oxide (In:Ga:Zn = 2:1:2)", "cell": {"name": "cell 5, site 159", "atoms_with_no_defect": "In28 Ga14 Zn28 O91", "side_Å": 12.76, "film's_density_g/cm³": 6.03}, "charge": "+2", "metals_about_the_vacant_site_in_the_perfect_film": "InZn3", "atoms_within_4_Å_of_the_defect_or_described_below,_by_their_numbers_in_this_cell,_xyz_in_Å": "the vacant site: 0.00 0.00 0.00; Zn 43: 0.61 -0.67 1.70; O 142: 0.37 -1.88 0.26; O 92: 0.88 1.36 1.56; Zn 64: -2.39 0.09 0.27; Zn 55: -0.22 -0.28 -2.42; In 8: 1.12 2.34 -0.26; O 158: -2.03 -0.25 -1.65; O 143: 0.79 1.51 -2.14; O 157: -1.92 0.89 2.09; O 109: -2.28 -1.70 1.15; Zn 62: -1.29 -2.87 -0.05; O 129: 2.77 -1.17 -1.15; Ga 40: 1.95 -2.58 -0.28; O 131: 2.71 -0.46 1.90; O 115: -0.43 3.48 0.37; O 112: -0.14 -1.18 3.41; In 26: -0.51 2.68 2.42; O 94: 0.78 -1.78 -3.18; O 77: 3.20 1.91 -0.37; In 10: 3.98 -0.19 0.14", "atoms": [{"line": "O 1s of atom 92", "is": "the most changed O within 4 Å", "neighbours_(and_how_many_O_each_metal_has)": "Zn at 2.05 Å (4 O), In at 2.08 Å (4 O), In at 2.10 Å (6 O), In at 2.17 Å (5 O)", "from_the_defect_Å": 2.25, "in_the_perfect_film": "In at 2.07 Å (5 O), In at 2.08 Å (5 O), In at 2.09 Å (5 O)", "moved_from_there_Å": 1.02, "initial-state_shift_in_r²SCAN_eV": 0.61, "of_which_the_change_from_the_perfect_film_eV": 0.81, "shift_with_the_hole_eV": {"r²SCAN": 0.56, "LAK": 0.56, "HSE06": 0.62}}, {"line": "In 3d of atom 8", "is": "the most changed metal within 4 Å", "neighbours": "O at 2.03, 2.07, 2.08 and 2.13 Å; nearest metal In at 3.08 Å", "from_the_defect_Å": 2.61, "in_the_perfect_film": "O at 2.07, 2.10, 2.12, 2.13 and 2.23 Å; nearest metal Zn at 3.09 Å", "moved_from_there_Å": 0.49, "initial-state_shift_in_r²SCAN_eV": 1.08, "of_which_the_change_from_the_perfect_film_eV": 0.98, "shift_with_the_hole_eV": {"r²SCAN": 1.03, "LAK": 1.03, "HSE06": 1.14}}], "other_atoms_within_4_Å": {"columns": "the atom (and its neighbours), its distance from the defect in Å, its initial-state shift in r²SCAN, and the change in that from the perfect film, in eV", "rows": ["Zn 43 (4 O) 1.92 0.15 0.19", "O 142 (GaZn2) 1.93 -0.17 -0.10", "Zn 64 (4 O, was 5 O) 2.40 0.31 0.54", "Zn 55 (4 O) 2.45 0.34 0.16", "O 158 (GaZn3) 2.62 0.41 0.36", "O 143 (In3Zn) 2.74 1.00 0.53", "O 157 (In2Zn2, was InZn2) 2.98 -0.12 0.36", "O 109 (GaZn3) 3.07 -0.52 -0.17", "Zn 62 (4 O) 3.15 -0.38 -0.23", "O 129 (InGaZn) 3.22 -0.09 -0.04", "Ga 40 (4 O) 3.25 -0.40 -0.20", "O 131 (In2Zn2) 3.34 0.12 0.22", "O 115 (In2Ga) 3.53 0.52 0.44", "O 112 (InZn3, was In2Zn2) 3.61 -0.18 -0.40", "In 26 (6 O, was 5 O) 3.65 0.16 0.06", "O 94 (Zn4) 3.72 0.08 -0.07", "O 77 (In4) 3.75 1.17 0.55", "In 10 (5 O) 3.99 0.72 0.19"]}, "initial-state_shifts_in_r²SCAN_of_the_cell's_90_O": {"mean_change_from_the_perfect_film_of_the_12_within_4_Å_eV": 0.21, "greatest_eV": {"here": 1.17, "at_the_same_sites_in_the_perfect_film": 1.16}, "number_over_+0.8_eV": {"here": 6, "at_the_same_sites_in_the_perfect_film": 4}}, "rough_addition_to_the_shifts_beside_the_defect_if_it_were_alone,_with_no_background_or_free_carriers,_as_a_point_charge_in_the_film's_calculated_static_permittivity_eV": 0.4, "mean_seconds_for_one_hole_on_16_vCPUs,_with_the_last_two_starting_from_r²SCAN's_orbitals": {"the start in PBEsol": 257, "r²SCAN": 417, "LAK": 552, "HSE06": 2580}, "run_times": ["r²SCAN ground state, with core levels and field gradients, in VASP, 2 runs (160 to 161 atoms): 564 to 739 s each on 16 vCPUs (AMD EPYC).", "single points with a core hole in r²SCAN, then LAK, then HSE06, in VASP, 2 runs (160 atoms): 3,569 to 4,046 s each on 16 vCPUs (AMD EPYC).", "LAK ground state, with core levels and field gradients, in VASP (160 atoms): 813 s on 16 vCPUs (AMD EPYC).", "HSE06 ground state, with core levels and field gradients, in VASP (160 atoms): 3,359 s on 16 vCPUs (AMD EPYC)."]}